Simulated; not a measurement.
{"formula": "Li3BiBr6", "space_group": "C2", "property": "orbital make-up of the electronic states", "method": {"name": "r²SCAN+rVV10, with Löwdin's projections of the states", "program": "our DFT code", "known_error": "In our tests on 61 crystals, our DFT code and VASP agreed within 0.05 eV on a centre and 1 point on a share nine times in ten, but another choice of orbitals often changes a share by 10 to 60% of itself, and typically moves a centre by 0.1 eV, or by 0.3 for an early metal's d and 0.7 for a metal's p."}, "notes": ["Our DFT code projects the states on free atoms' orbitals, made orthogonal by Löwdin's method, and our own script averages over energy, so counts and shares are approximate.", "A shell's centre is the mean energy of the middle 80% of its filled states, over all its element's atoms, and its marks are the means around their 10% and 90% points. Its count includes its share of the bonds, so a formally empty shell has one too.", "Energies are from the valence-band top, and states are counted down to −17 eV. A shell may have gaps between its marks, so its centre is a mean and needn't be a level. Weight in a distant band can pull a mark far out, and the centre too.", "The shares of the highest filled and the lowest empty state are means over any states that are degenerate with them. Those within 0.3 eV can differ, since a flatter band nearby can outweigh that state.", "The rest of the states lies in shells that aren't named, such as most elements' outer s, or in no orbital, as between the atoms. Most metals' empty p shells aren't projected on, so their neighbours' counts and shares take in part of that weight.", "These states are calculated without spin–orbit coupling, which would split Bi 6p and Br 4p.", "The remaining notes are on the crystal's structure and ground state.", "Without spin–orbit coupling, the gap in r²SCAN+rVV10 of a compound of Pb, Bi or Po can be far wider than the real one, as it is in PbTe and Bi₂Te₃.", "With spin–orbit coupling a gap in r²SCAN+rVV10 is usually too narrow, so it needn't be nearer the real one than the gap without."], "values": {"filled_shells": {"Bi 6s": {"electrons_per_atom": 2.0, "centre_eV": -9.29, "lower_mark_eV": -12.5, "upper_mark_eV": -2.5}, "Bi 6p": {"electrons_per_atom": 2.0, "centre_eV": null, "lower_mark_eV": null, "upper_mark_eV": -2.2}, "Br 4p": {"electrons_per_atom": 5.5, "centre_eV": -1.62, "lower_mark_eV": -3.2, "upper_mark_eV": -0.6}}, "shares_within_0.3_eV_of_the_valence_band_top_percent": {"Br 4p": 87, "Bi 6s": 11, "the rest": 1}, "shares_within_0.3_eV_of_the_conduction_band_bottom_percent": {"Bi 6p": 61, "Br 4p": 27, "the rest": 12}, "shares_of_the_highest_filled_state_percent": {"Br 4p": 88, "Bi 6s": 11, "the rest": 1}, "shares_of_the_lowest_empty_state_percent": {"Bi 6p": 61, "Br 4p": 24, "the rest": 16}}, "structure": {"cell": {"a": 6.862, "b": 11.952, "c": 6.796, "beta": 110.05}, "sites": [["Li", "2a", 0, 0, 0], ["Li", "2a", 0, 0.3388, 0], ["Li", "2b", 0, 0.508, 0.5], ["Bi", "2a", 0, 0.6686, 0], ["Br", "4c", 0.246, 0.498, 0.2563], ["Br", "4c", 0.2392, 0.1628, 0.2496], ["Br", "4c", 0.2406, 0.3456, 0.7597]], "relaxed_in": "r²SCAN+rVV10", "starting_structure": "a calculated one, made by putting other elements into a structure from the Materials Project or the Crystallography Open Database and relaxing it with the learned potential PET-OMat"}, "ground_state": {"method": "r²SCAN+rVV10", "program": "our DFT code", "energy_above_hull_meV_per_atom": 5, "magnetic_order": "none"}, "notes_on_the_results": {"notes": ["Part of Bi 6p lies far down, among the s bands, which pull its lower mark down to −12.4 eV, and can pull its centre too, which comes out at −4.01 eV, so neither is given as a value."]}, "run_times": {"this_property": ["Our DFT code, r²SCAN+rVV10 single point with density of states (10 atoms, 100 k-points, 900-point k-mesh for the density of states): 54 s on 16 vCPUs (Intel Xeon)."]}}